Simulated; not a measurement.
{"formula": "TiO2", "space_group": "C2/m", "property": "large polarons", "method": {"name": "r²SCAN, by Fröhlich's model and Feynman's solution of it, from the band masses, the Born charges and the vibrations at Γ", "program": "dft", "known_error": "In our tests on six simple semiconductors and halides, the electrons' coupling lay within 20% of the value that follows from measurements in five (listed by Devreese, arXiv:cond-mat/0004497) and was half of it in CuCl (whose measured phonon we took from memory), and holes, edges of d or f bands and compounds of Pb, Bi or Po weren't tested."}, "notes": ["Masses are in electron masses, at the polar phonons' energy from each band edge, and α is the Fröhlich coupling. The model leaves out short-range forces, which can trap a carrier whatever its α.", "Here k is in the reciprocal vectors of the cell that is given.", "The remaining notes are on the crystal's structure and ground state.", "In a wide-gap oxide of Ti, V, Nb, Ta, Mo or W, the gap in r²SCAN is typically 0 to 15% below the measured edge of absorption, by our tests."], "values": {"electron_frohlich_coupling": 2.89, "electron_polaron_binding_meV": 288, "electron_polaron_mass_m_e": 5.2, "hole_frohlich_coupling": 4.48, "hole_polaron_binding_meV": null, "hole_polaron_mass_m_e": null, "mean_longitudinal_polar_phonon_meV": 96}, "structure": {"cell": {"a": 12.188, "b": 3.733, "c": 6.561, "beta": 107.01}, "sites": [["Ti", "4i", 0.1006, 0, 0.2096], ["Ti", "4i", 0.1945, 0, 0.7827], ["O", "4i", 0.0583, 0, 0.8705], ["O", "4i", 0.133, 0, 0.5037], ["O", "4i", 0.264, 0, 0.153], ["O", "4i", 0.3615, 0, 0.7942]], "relaxed_in": "r²SCAN", "starting_structure": "a calculated one from the Materials Project"}, "ground_state": {"method": "r²SCAN", "program": "dft", "energy_above_hull_meV_per_atom": 0, "magnetic_order": "none"}, "notes_on_the_results": {"notes": ["ε∞ is 5.53 and ε₀ is 30.0, and 1/ε∞ − 1/ε₀, as a mean over directions, is 0.147. The longitudinal polar modes that screen most lie between 72 and 124 meV.", "Electrons, at Γ: the conductivity mass is 2.5, and α uses ⟨√m⟩² = 2.7. Summed over the polar modes, α is 2.89, and with a mean phonon of 96 meV the length √(ħ/2mω) is 3.9 Å. The polaron is bound by 288 meV, and its mass is 5.2. With the band's anisotropy, the coupling adds to the polaron's mass, to first order, as α = 3.59 would in a round band. By direction and band, the masses run from about 1.1 to 7.9 or more, so one mass stands for them only roughly. So heavy a carrier, with so short a length, may really be a small polaron, which this model doesn't describe.", "Holes, at a point near k = (0.99, 0.43, −0.48): the conductivity mass is 7.7, and α uses ⟨√m⟩² = 6.4. Summed over the polar modes, α is 4.48, and with a mean phonon of 96 meV the length √(ħ/2mω) is 2.5 Å. The polaron is bound by 460 meV, and its mass is 27. With the band's anisotropy, the coupling adds to the polaron's mass, to first order, as α = 5.00 would in a round band. By direction and band, the masses run from about 2.3 to 16 or more, so one mass stands for them only roughly. The polaron's binding and mass count as no value, and α is rough, since the length is too short for a model that treats the crystal as a continuum. Many carriers would lie further from the edge than the band was followed, so the conductivity mass and the polaron's mass are rough. Another valley at a point near k = (0.81, 0, −0.19), 0.08 eV further from the gap, is left out.", "Each band within 0.12 eV of an edge is calculated out to 0.4 Å⁻¹ from it, and interpolated smoothly between the calculated directions. The conductivity mass is from the carriers' mean squared speed in those bands, by Boltzmann's weights. Their kT is set to two fifths of the phonons' energy, so that a parabolic band's current would be carried at that energy.", "For the coupling and the range of masses, a band is taken as a parabola in each direction, which understates α and the polaron's mass where it flattens further out. Where it doesn't reach the phonons' energy, the parabola is fitted where it comes nearest to that, and is rough. In the coupling, a split-off band counts by its Boltzmann factor at 300 K, or is left out if it's over 0.04 eV away and flat in some direction. A polaron's mass is the conductivity mass times the factor that Feynman's whole solution gives for the ellipsoid that best fits its band."]}, "run_times": {"this_property": ["r²SCAN DFPT Γ-point phonons, permittivity and Born charges with their ground state (12 atoms, 72 k-points, 288-point k-mesh for the field's response in a reduced basis): 4.5 min on 16 vCPUs (Intel Xeon).", "r²SCAN single point with band energies, 5 runs (12 atoms, 72 k-points): from 4 s (bands at 1 k-point) to 9 s (bands at 105 k-points) on 4 vCPUs (AMD EPYC), summing to 25 s.", "r²SCAN single point with band energies (12 atoms, 72 k-points, bands at 393 k-points): 12 s on 16 vCPUs (Intel Xeon).", "Together these used 78 vCPU-minutes."]}}